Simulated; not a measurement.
{"material": "amorphous Y₆₃Sc₂₁Zr₉Hf₇ oxynitride with 25% N", "nominal_atomic_percent": {"Hf": 2.91, "N": 14.6, "O": 43.81, "Sc": 8.73, "Y": 26.2, "Zr": 3.74}, "how_its_cells_were_made": "The learned potential PET-MAD-S 1.6 cooled 6 melts of about 100 atoms (starting temperature 3900 to 4200 K) at 86 to 270 K/ps, with its pressure corrected to DFT's, to 45% of their starting temperature, and then to 300 K in a few ps. VASP, in r²SCAN+rVV10 without spin, then relaxed each glass's atoms and volume at 0 K. Springs kept the hot anions from pairing. So fast a quench leaves more disorder than a real glass has, and the composition may really crystallise or unmix.", "cell": "Number 3 of 6. One cell's values scatter about the glass's.", "atoms_in_the_cell": {"Hf": 3, "N": 14, "O": 42, "Sc": 9, "Y": 25, "Zr": 3}, "structure": {"method": "A learned potential's quench, last relaxed in r²SCAN+rVV10 by our DFT code.", "cubic_cell_side_angstrom": 11.159, "positions_angstrom": {"Hf": [[7.5, 4.54, 5.68], [10.74, 11.06, 3.35], [7.84, 2.18, 3.45]], "N": [[2.83, 7.89, 1.92], [0.36, 5.89, 2.43], [9.44, 6.92, 8.02], [3.25, 0.6, 1.65], [9.11, 0.81, 4.37], [9.15, 3.08, 9.95], [3.27, 4.07, 9.93], [6.4, 5.92, 7.09], [3.29, 2.78, 4.39], [6.37, 5.55, 10.06], [0.56, 1.59, 3.54], [5.9, 8.86, 1.64], [6.19, 0.88, 3.72], [3.37, 6.12, 4.24]], "O": [[1.68, 1.4, 9.43], [5.6, 6.04, 1.97], [9.3, 7.77, 10.71], [5.07, 8.2, 4.74], [7.48, 9.52, 5.05], [0.87, 4.12, 7.83], [0.68, 4.2, 5.13], [8.61, 5.24, 1.12], [6.16, 2.62, 9.73], [0.22, 5.46, 10.32], [9.95, 10.37, 10.45], [1.18, 8.23, 10.59], [3.42, 5.09, 7.12], [8.79, 8.04, 2.23], [8.46, 2.5, 1.61], [3.65, 9.85, 10.04], [1.18, 1.69, 6.64], [6.32, 3.59, 4.31], [9.46, 9.61, 7.03], [1.8, 9.97, 7.77], [3.78, 2.34, 7.35], [0.57, 3.05, 0.86], [1.16, 7.14, 7.94], [7.99, 6.22, 4.72], [3.69, 6.82, 9.71], [8.94, 3.7, 4.28], [6.66, 0.42, 1.0], [4.16, 8.08, 7.42], [7.43, 11.06, 9.65], [2.87, 4.51, 1.59], [6.58, 3.14, 6.94], [0.51, 9.77, 1.97], [5.28, 3.22, 1.39], [9.51, 1.39, 7.25], [0.8, 10.08, 4.68], [9.21, 10.72, 1.89], [6.77, 8.7, 7.64], [10.87, 7.32, 5.17], [6.65, 8.35, 10.12], [9.18, 4.26, 6.87], [3.74, 0.06, 5.93], [6.61, 0.42, 6.78]], "Sc": [[8.41, 11.03, 6.03], [2.65, 8.5, 8.92], [2.38, 3.53, 6.15], [4.35, 6.59, 5.95], [10.86, 7.2, 9.54], [10.11, 9.12, 0.89], [5.16, 1.29, 1.99], [10.2, 4.13, 0.31], [2.21, 5.31, 8.78]], "Y": [[8.3, 5.16, 8.71], [0.29, 9.03, 6.52], [7.53, 1.7, 8.36], [1.27, 3.74, 3.01], [1.49, 7.34, 3.72], [4.44, 5.39, 0.09], [5.67, 10.14, 10.87], [10.92, 5.67, 6.63], [8.7, 0.79, 0.15], [2.55, 0.66, 3.98], [8.52, 9.24, 9.11], [9.39, 6.1, 3.05], [8.14, 7.75, 6.22], [7.33, 7.17, 0.71], [7.32, 10.05, 2.9], [7.09, 3.65, 0.24], [5.24, 1.87, 5.58], [10.45, 2.42, 5.4], [2.52, 2.44, 0.12], [4.48, 4.37, 3.23], [10.99, 2.37, 8.65], [5.01, 3.9, 8.39], [5.4, 9.73, 6.21], [2.36, 9.78, 0.79], [1.63, 6.28, 0.75]], "Zr": [[4.68, 7.68, 2.79], [5.69, 7.22, 8.69], [2.53, 0.71, 7.67]]}}, "density": {"method": "The volume that VASP's r²SCAN+rVV10 gave after the learned potential's quench.", "known_error": "It was 4% from the measured density (root mean square) in 45 oxide glasses and dense films.", "g_per_cm3": 5.14}, "thermal_conductivity": {"method": "Calculated by the harmonic theory of Allen and Feldman, in r²SCAN+rVV10 without spin, by our plane-wave PAW DFT code. That relaxed the cell's atoms again at its volume, to 0.003 eV/Å, and found its force constants by perturbation theory, at 500 eV and Γ. They were interpolated to 4×4×4 wavevectors, with the long-ranged forces of the Born charges. A mode's diffusivity sums its couplings to the others by the heat flux, and we gave that sum's delta function a Gaussian's standard deviation of 1.1 meV, which is four spacings of the lower half of the modes. The modes have Bose–Einstein statistics, and the structure is frozen at every temperature. Anharmonicity, the long free paths of sound waves, any electrons' heat and a film's interfaces are left out.", "known_error": "It usually reads low, and it failed its check on films. For about 55 bulk oxide glasses at room temperature, it gave a median 0.8 of the measured value, and 0.65 to 1.1 for eight in ten. About a quarter of those were measured as diffusivities, which we multiplied by our own heat capacities. For 19 oxide and nitride films the median was 0.8 too, but that range was 0.5 to 1.6, and it predicted the changes between one laboratory's films no better than assuming none. In–Zn and In–Ga–Zn oxides read 0.45 to 0.75, and no oxide of Hf or Zr could be checked. Other temperatures are nearly unchecked, and the cold values can be much lower still, as Si₃N₄'s was at 100 K.", "cautions": ["Some of these results are doubtful; see the notes after them."], "at_300_k_w_per_m_k": 0.873, "along_x_y_and_z_at_300_k_w_per_m_k": [0.865, 0.855, 0.899], "by_temperature_w_per_m_k": {"100 K": 0.455, "150 K": 0.624, "200 K": 0.74, "250 K": 0.819, "300 K": 0.873, "400 K": 0.938, "500 K": 0.973, "600 K": 0.993}, "notes_on_the_results": {"cautions": ["In this cell, the Bragg reflections are near or over our limit for a glass, so there may be some crystalline order.", "In this cell, some interpolated modes away from Γ are imaginary, and are left out."]}}, "dielectric_response": {"method": "Perturbation theory in r²SCAN+rVV10 by our DFT code, on a shifted 2×2×2 mesh, with the ions' part from the harmonic modes at Γ. One soft mode can dominate that part in a cell.", "known_error": "These weren't themselves checked against measurements. In 356 oxide cells both constants were a median 2% above those of a method in VASP, whose static constant erred by about 25% against measured oxides. That one was 1.6 to 1.8 times too high for five of nine films with much La or Zr, and only 0.4 to 0.6 of the four highest measured constants, those of Nb₂O₅, SrTa₂O₆, LaLuO₃ and a bismuth borate.", "electronic_dielectric_constant": 4.71, "static_dielectric_constant": 19.9, "mean_born_charges_e": {"Hf": 4.39, "N": -3.09, "O": -2.53, "Sc": 3.48, "Y": 3.66, "Zr": 4.53}}, "notes_on_the_results": {"remarks": ["2 of the 6 melts showed Bragg peaks at first, and ended amorphous only when cooled again, faster."]}, "run_times": ["r²SCAN+rVV10 relaxation, perturbation theory with a field and Allen–Feldman sums in our DFT code (96 atoms): 547 s on 16 vCPUs (AMD EPYC)."]}